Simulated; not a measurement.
{"formula": "KSrNb2O6F", "space_group": "Immm", "property": "electronic permittivity and Born charges", "method": {"name": "HSE06 perturbation theory, with the ions held, on the structure from r²SCAN", "program": "dft", "known_error": "In our tests of HSE06 on 19 crystals without moments, the electronic permittivity was typically 2% from the measured one, and at worst 35% too low."}, "notes": ["The indices and the reflectance, at normal incidence, hold well below the gap and above the vibrations, and the polarisability is by Clausius and Mossotti's relation. A single permittivity is a mean over directions, and the single index and the reflectance follow from the mean electronic permittivity. The principal indices are listed lowest first, and the birefringence is their spread.", "Tensors have x along a and y in the plane of a and b, and a Born tensor is that of the atom at its site's listed position, with a row for each direction of the field. An element's sites are numbered in the structure's order.", "The structure's stability wasn't tested in HSE06.", "The remaining notes are on the crystal's structure and ground state.", "The gap in r²SCAN is typically 20 to 30% too narrow, by our tests."], "values": {"electronic_permittivity": 3.43, "refractive_index": 1.85, "principal_refractive_indices": [1.721, 1.911, 1.919], "birefringence": 0.198, "reflectance_below_the_gap": 0.089, "electronic_polarisability_Å3_per_formula_unit": 17.8, "electronic_permittivity_tensor": [[3.65, 0, 0], [0, 3.68, 0], [0, 0, 2.96]], "born_charges_e": [{"site": "K", "mean": 1.29, "tensor": [[1.08, 0, 0], [0, 1.22, 0], [0, 0, 1.56]]}, {"site": "Sr1", "mean": 2.49, "tensor": [[2.41, 0, 0], [0, 2.32, 0], [0, 0, 2.73]]}, {"site": "Sr2", "mean": 2.5, "tensor": [[2.42, 0, 0], [0, 2.49, 0], [0, 0, 2.59]]}, {"site": "Nb", "mean": 6.03, "tensor": [[7.01, 0, 0], [0, 7.09, 0], [0, -0.1, 4.0]]}, {"site": "O1", "mean": -2.82, "tensor": [[-1.66, 0, 0], [0, -5.75, 0], [0, 0, -1.05]]}, {"site": "O2", "mean": -2.76, "tensor": [[-1.82, 0, 0], [0, -5.16, 0], [0, 0, -1.29]]}, {"site": "O3", "mean": -2.77, "tensor": [[-5.4, 0, 0], [0, -1.74, -0.04], [0, 0, -1.18]]}, {"site": "O4", "mean": -1.61, "tensor": [[-0.96, 0, 0], [0, -1.06, 0.23], [0, 0.11, -2.8]]}, {"site": "F", "mean": -1.51, "tensor": [[-1.31, 0, 0], [0, -1.29, 0], [0, 0, -1.93]]}]}, "structure": {"cell": {"a": 3.861, "b": 7.682, "c": 22.413}, "sites": [["K", "4i", 0, 0, 0.2351], ["Sr", "2a", 0, 0, 0], ["Sr", "2d", 0.5, 0, 0.5], ["Nb", "8l", 0, 0.2529, 0.3929], ["O", "4i", 0, 0, 0.4091], ["O", "4j", 0.5, 0, 0.0794], ["O", "8l", 0, 0.248, 0.0847], ["O", "8l", 0, 0.2743, 0.3146], ["F", "4h", 0, 0.2321, 0.5]], "relaxed_in": "r²SCAN", "starting_structure": "a measured one from the Crystallography Open Database"}, "ground_state": {"method": "r²SCAN", "program": "dft", "energy_above_hull_meV_per_atom": 1, "magnetic_order": "none"}, "run_times": {"this_property": ["HSE06 single point (22 atoms, 15 k-points): 15 s on 16 vCPUs (AMD EPYC).", "HSE06 DFPT permittivity and Born charges with their ground state (22 atoms, 15 k-points, further k-points of its own for the field's response): 78 s on 16 vCPUs (AMD EPYC).", "Together these used 25 vCPU-minutes."]}}